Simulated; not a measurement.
{"material": "amorphous Si₂Ta₂O₉ on monolayer MoTe₂", "family": "amorphous insulators on monolayer channels", "design": {"channel": "MoTe2", "host": "Si", "guest": "Ta", "share": 0.5, "nitrogen": 0}, "what": "one periodic stack of amorphous Si₂Ta₂O₉ and monolayer MoTe₂, with two interfaces", "formula": "Mo12Ta22H8O103Si22Te24", "method": "A stack is periodic, with one perfect trigonal prismatic sheet of 12 formula units between the two faces of a film of the insulator. The film was melted and quenched alone by the learned potential PET-MAD, with every mass set to 25 u, and four hydrogens on each face, which extra anions balance (two H₂O in an oxide). Restraints kept it within 21 Å, the anions apart, and each hydrogen on an anion near its face. That potential, with D3's dispersion, laid the sheet on the film and set the stack's height. Then r²SCAN+rVV10 relaxed its atoms for up to about eight steps at Γ, and r²SCAN at one other k-point lined up the sheet and the film's middle by the potentials at their atoms. The insulator's edges are medians over 6 cells of the glass alone, which PET-MAD quenched and r²SCAN relaxed. They are from PBE0 with 1/ε∞ of exact exchange, in one snapshot of PET-MAD's zero-point and 300 K vibrations. The sheet is cut from the 2H crystal, as r²SCAN+rVV10 relaxes that. Its edges are the free sheet's in HSE06, each moved as spin–orbit coupling moves r²SCAN's. The code is our DFT code, but for the crystal, the spin–orbit shifts and the glass's ε∞, which are VASP's.", "check_against_measurements": {"summary": "This method failed its check, against 20 barriers for holes by photoemission on MoS₂ and WS₂ of one or more layers. A change of insulator was 1.31 eV off (root mean square), where 0.5 was allowed and predicting no change gives 1.28. The values were 1.0 eV off, and the worst, one each of TiO₂ and ZnO, 2.5 eV. Three changes of channel on silica were 0.95 eV off, against 0.57. Six conduction edges by internal photoemission were from 0.4 eV too low to 1.4 eV too high. These figures are from before hydrogen was tethered to the anions in the melt. The channel's gap, which the barrier for electrons subtracts, is unchecked, as are the density, the permittivity and the bonds.", "properties": {}}, "caveats": ["The barriers rest on the dipoles of the film's faces, which the potential and the assumed amount of hydrogen set, and the standard errors leave that out. The potential feels no long-range field, and nothing keeps a film unpolarised. So a stack's barriers are for the film's middle, between faces whose own can differ by 2 eV. An insulator that is grown on a sheet may meet it quite differently, and its screening of the sheet's gap isn't included.", "A stack has a gap if r²SCAN gives it over 0.3 eV at its one k-point. The others are averaged in, and the mean is unsound if they are the majority.", "By our own rule, a cell is partly crystallised if its cations' strongest Bragg peak is over half a perfect crystal's. Glassy ones have 0.15 to 0.4 of it, and some lie between.", "The hybrid's gaps of these glasses can miss those of real films by about 2 eV either way. Silica's is 9.9 eV against a measured 8.9 (Afanas'ev and Stesmans, 2000).", "The quick quench leaves defects in some films, such as molecules of water, or silicon with under four anions."], "against_photoemission": "This very pair wasn't compared. In the check's SiO₂ on multilayer MoTe₂, the insulator's conduction edge over the channel's valence edge is 0.28 eV below one group's measured value. This design may miss by another amount.", "this_stack": {"electron_barrier_ev": 1.723, "hole_barrier_ev": 3.663, "r2scan_gap_at_one_k_point_ev": 1.526}, "mean_of_all_stacks": {"electron_barrier_ev": 0.762, "hole_barrier_ev": 4.623, "percent_with_a_gap": 93.75}, "partly_crystallised": false, "strongest_bragg_peak_of_the_cations": 0.233, "closest_pair_across_without_hydrogen": {"atoms": "Te–O", "angstrom": 3.13}, "hydrogens_on_no_anion": 0, "quench_ps": 14.7, "structure_from_learned_potential": {"lattice_angstrom": [[12.271, 0.0, 0.0], [-6.135, 10.627, 0.0], [0.0, 0.0, 28.271]], "sites_fractional": [["Mo", 0.1759, 0.6823, 0.0627], ["Te", 0.8447, 0.3505, 0.0012], ["Te", 0.843, 0.3489, 0.1269], ["Mo", 0.3427, 0.0155, 0.0634], ["Te", 0.0092, 0.682, 0.9994], ["Te", 0.0104, 0.6829, 0.1269], ["Mo", 0.1762, 0.1819, 0.0628], ["Te", 0.8427, 0.8487, 0.9997], ["Te", 0.8421, 0.8474, 0.1265], ["Mo", 0.343, 0.5152, 0.0623], ["Te", 0.0088, 0.1814, 0.9997], ["Te", 0.0105, 0.1819, 0.127], ["Mo", 0.5094, 0.8484, 0.063], ["Te", 0.1759, 0.5149, 0.9991], ["Te", 0.1764, 0.5162, 0.1257], ["Mo", 0.5098, 0.3483, 0.0625], ["Te", 0.1762, 0.0149, 0.9995], ["Te", 0.1761, 0.016, 0.1268], ["Mo", 0.6754, 0.6814, 0.0626], ["Te", 0.3427, 0.3479, 0.999], ["Te", 0.3437, 0.3485, 0.1257], ["Mo", 0.8426, 0.0151, 0.0635], ["Te", 0.5094, 0.682, 0.9989], ["Te", 0.509, 0.6815, 0.126], ["Mo", 0.676, 0.1817, 0.0636], ["Te", 0.343, 0.8489, 0.9996], ["Te", 0.3426, 0.8483, 0.1266], ["Mo", 0.8438, 0.5168, 0.0635], ["Te", 0.5096, 0.1808, 0.9997], ["Te", 0.5092, 0.1825, 0.1268], ["Mo", 0.0098, 0.8489, 0.0632], ["Te", 0.6769, 0.5151, 0.9991], ["Te", 0.6758, 0.515, 0.126], ["Mo", 0.0103, 0.3486, 0.0634], ["Te", 0.6764, 0.0149, 1.0], ["Te", 0.6754, 0.0144, 0.1269], ["O", 0.6455, 0.41, 0.5052], ["O", 0.6224, 0.0044, 0.6933], ["O", 0.3375, 0.3706, 0.4849], ["Si", 0.2293, 0.6121, 0.3175], ["O", 0.0793, 0.176, 0.3846], ["O", 0.9338, 0.0366, 0.6013], ["O", 0.0924, 0.9209, 0.6171], ["O", 0.2843, 0.8463, 0.5787], ["O", 0.0184, 0.533, 0.4678], ["O", 0.5602, 0.8889, 0.7984], ["Si", 0.4948, 0.9811, 0.8013], ["Si", 0.4229, 0.859, 0.5756], ["O", 0.0024, 0.8348, 0.3329], ["O", 0.7681, 0.2273, 0.7297], ["Si", 0.6893, 0.1313, 0.8648], ["O", 0.1588, 0.5178, 0.2735], ["O", 0.4355, 0.7579, 0.5411], ["O", 0.6084, 0.8392, 0.3421], ["Ta", 0.0699, 0.0236, 0.5747], ["O", 0.1958, 0.3354, 0.3161], ["O", 0.2151, 0.4282, 0.5671], ["Si", 0.8679, 0.743, 0.7934], ["O", 0.9563, 0.3795, 0.5408], ["O", 0.9663, 0.3123, 0.3544], ["O", 0.38, 0.6831, 0.3127], ["O", 0.8029, 0.7415, 0.6452], ["Ta", 0.8387, 0.9967, 0.4685], ["O", 0.5045, 0.4164, 0.8061], ["Ta", 0.5544, 0.7046, 0.5273], ["O", 0.4304, 0.7905, 0.7169], ["Si", 0.4392, 0.463, 0.7667], ["O", 0.5405, 0.3469, 0.6443], ["O", 0.1058, 0.4621, 0.7382], ["Ta", 0.7775, 0.5799, 0.5287], ["O", 0.763, 0.1114, 0.594], ["O", 0.9413, 0.6962, 0.5488], ["Si", 0.6523, 0.4537, 0.8103], ["Ta", 0.1016, 0.7698, 0.5832], ["O", 0.0215, 0.6937, 0.6452], ["O", 0.9025, 0.7699, 0.7376], ["Ta", 0.1564, 0.3599, 0.256], ["O", 0.7245, 0.4357, 0.3729], ["O", 0.1969, 0.1889, 0.5713], ["O", 0.3518, 0.8795, 0.7869], ["O", 0.7003, 0.6686, 0.5187], ["O", 0.5137, 0.616, 0.776], ["O", 0.2922, 0.4236, 0.7732], ["Si", 0.979, 0.6295, 0.4483], ["Ta", 0.0259, 0.7012, 0.3331], ["Si", 0.7554, 0.4504, 0.3178], ["O", 0.5611, 0.5766, 0.6456], ["O", 0.8676, 0.1176, 0.6762], ["O", 0.1181, 0.0759, 0.3051], ["Si", 0.5376, 0.8592, 0.6767], ["O", 0.1825, 0.7173, 0.3161], ["O", 0.42, 0.373, 0.2868], ["O", 0.7111, 0.5306, 0.6956], ["O", 0.5456, 0.4568, 0.4281], ["O", 0.758, 0.9934, 0.4097], ["O", 0.1275, 0.4396, 0.8302], ["O", 0.4642, 0.4243, 0.7161], ["Ta", 0.4739, 0.6957, 0.8233], ["O", 0.6973, 0.8757, 0.4978], ["Ta", 0.8768, 0.6637, 0.6854], ["O", 0.9855, 0.7551, 0.8235], ["O", 0.7628, 0.0488, 0.8643], ["Si", 0.5687, 0.4666, 0.6741], ["O", 0.9882, 0.004, 0.5091], ["O", 0.7665, 0.3288, 0.2985], ["O", 0.3431, 0.1769, 0.3473], ["O", 0.8612, 0.9527, 0.3371], ["Si", 0.6634, 0.7243, 0.6376], ["O", 0.9693, 0.2676, 0.2551], ["O", 0.4634, 0.5367, 0.5554], ["O", 0.1907, 0.5644, 0.6459], ["O", 0.9569, 0.4379, 0.6448], ["O", 0.3221, 0.4305, 0.403], ["O", 0.5552, 0.6127, 0.3132], ["O", 0.8456, 0.8602, 0.8101], ["Ta", 0.0824, 0.4543, 0.5949], ["O", 0.8309, 0.5771, 0.4609], ["Ta", 0.0904, 0.9466, 0.4682], ["O", 0.8737, 0.1591, 0.4831], ["O", 0.5378, 0.0332, 0.8556], ["O", 0.3809, 0.5933, 0.868], ["Ta", 0.0646, 0.5498, 0.6905], ["O", 0.5187, 0.2242, 0.4281], ["Ta", 0.8609, 0.247, 0.3063], ["O", 0.0746, 0.3586, 0.4434], ["O", 0.9906, 0.6273, 0.3907], ["O", 0.9419, 0.9397, 0.4288], ["Si", 0.6429, 0.1253, 0.5785], ["Si", 0.5475, 0.5027, 0.2789], ["Si", 0.3119, 0.7625, 0.7487], ["O", 0.439, 0.2984, 0.5609], ["O", 0.6762, 0.4185, 0.864], ["O", 0.5649, 0.7792, 0.2508], ["O", 0.5841, 0.1767, 0.6191], ["O", 0.6317, 0.8024, 0.6771], ["Si", 0.7407, 0.9615, 0.3541], ["O", 0.551, 0.5472, 0.2239], ["Ta", 0.7412, 0.9313, 0.8168], ["O", 0.3044, 0.4841, 0.2189], ["O", 0.9308, 0.5653, 0.7209], ["Ta", 0.5923, 0.3171, 0.5819], ["O", 0.1225, 0.9169, 0.5337], ["O", 0.7103, 0.2098, 0.9127], ["Ta", 0.3469, 0.0995, 0.4075], ["O", 0.1831, 0.5269, 0.3647], ["O", 0.6612, 0.4748, 0.2864], ["Ta", 0.2855, 0.2039, 0.2883], ["O", 0.6733, 0.2403, 0.5425], ["O", 0.7846, 0.3322, 0.4498], ["O", 0.3021, 0.646, 0.7844], ["Si", 0.2011, 0.4843, 0.7806], ["O", 0.3435, 0.119, 0.2489], ["O", 0.6392, 0.7675, 0.5871], ["O", 0.6753, 0.3633, 0.7744], ["O", 0.7433, 0.6044, 0.8014], ["O", 0.1843, 0.7187, 0.7226], ["Ta", 0.6549, 0.3828, 0.4381], ["Ta", 0.0279, 0.0104, 0.3614], ["Si", 0.8938, 0.1391, 0.6192], ["Ta", 0.9307, 0.3467, 0.478], ["O", 0.0964, 0.6147, 0.5711], ["Si", 0.5269, 0.7279, 0.3049], ["O", 0.7476, 0.2291, 0.8217], ["Ta", 0.1514, 0.3631, 0.3864], ["Si", 0.7619, 0.0965, 0.7133], ["O", 0.2592, 0.0789, 0.4692], ["O", 0.3681, 0.9737, 0.3953], ["O", 0.7484, 0.0809, 0.3235], ["O", 0.783, 0.0301, 0.7614], ["O", 0.2001, 0.2422, 0.234], ["O", 0.8936, 0.5683, 0.3013], ["Si", 0.4304, 0.4759, 0.4446], ["O", 0.4822, 0.6151, 0.4666], ["O", 0.4646, 0.8435, 0.6286], ["O", 0.1497, 0.9867, 0.3974], ["O", 0.0585, 0.7796, 0.4587], ["O", 0.7301, 0.488, 0.5873], ["O", 0.0111, 0.2762, 0.6117], ["O", 0.548, 0.1064, 0.7695], ["Ta", 0.3288, 0.3696, 0.5501], ["Si", 0.6856, 0.2377, 0.7719], ["O", 0.6327, 0.7828, 0.8538], ["O", 0.5326, 0.9943, 0.5566], ["H", 0.5862, 0.7267, 0.2319], ["H", 0.316, 0.5673, 0.2228], ["H", 0.4638, 0.5184, 0.2144], ["H", 0.3836, 0.0746, 0.261], ["H", 0.1841, 0.4618, 0.8569], ["H", 0.0464, 0.7464, 0.8049], ["H", 0.713, 0.2885, 0.9053], ["H", 0.6672, 0.4672, 0.8888]]}, "structure_after_r2scan": {"lattice_angstrom": [[12.271, 0.0, 0.0], [-6.135, 10.627, 0.0], [0.0, 0.0, 28.271]], "sites_fractional": [["Mo", 0.2016, 0.7193, 0.0607], ["Te", 0.8693, 0.3849, 0.9987], ["Te", 0.8691, 0.3847, 0.1252], ["Mo", 0.3691, 0.0512, 0.0616], ["Te", 0.0354, 0.7185, 0.9971], ["Te", 0.0361, 0.7181, 0.1253], ["Mo", 0.2016, 0.2168, 0.0612], ["Te", 0.8688, 0.8851, 0.9982], ["Te", 0.8685, 0.8828, 0.1255], ["Mo", 0.3693, 0.5501, 0.0608], ["Te", 0.0344, 0.2166, 0.9979], ["Te", 0.0377, 0.2197, 0.1257], ["Mo", 0.5343, 0.8821, 0.062], ["Te", 0.2019, 0.5508, 0.9975], ["Te", 0.2023, 0.5532, 0.1233], ["Mo", 0.5367, 0.3833, 0.0607], ["Te", 0.202, 0.0502, 0.9978], ["Te", 0.2018, 0.0507, 0.1252], ["Mo", 0.7018, 0.7173, 0.0613], ["Te", 0.3689, 0.383, 0.9972], ["Te", 0.3701, 0.3822, 0.1236], ["Mo", 0.8699, 0.0511, 0.0626], ["Te", 0.5354, 0.7174, 0.9974], ["Te", 0.5345, 0.7153, 0.1249], ["Mo", 0.7016, 0.2169, 0.0618], ["Te", 0.3701, 0.8851, 0.9977], ["Te", 0.3678, 0.884, 0.1252], ["Mo", 0.8708, 0.5525, 0.0614], ["Te", 0.5356, 0.2162, 0.9978], ["Te", 0.5355, 0.2178, 0.1254], ["Mo", 0.0352, 0.8836, 0.0615], ["Te", 0.7034, 0.5513, 0.9975], ["Te", 0.7031, 0.5504, 0.1246], ["Mo", 0.0354, 0.3837, 0.0614], ["Te", 0.7021, 0.0484, 0.9995], ["Te", 0.7014, 0.0499, 0.1257], ["O", 0.6413, 0.401, 0.506], ["O", 0.6165, 0.9981, 0.6915], ["O", 0.3276, 0.362, 0.4862], ["Si", 0.2221, 0.602, 0.3157], ["O", 0.0693, 0.1671, 0.3845], ["O", 0.9275, 0.028, 0.6021], ["O", 0.0844, 0.9097, 0.6179], ["O", 0.2786, 0.8374, 0.5792], ["O", 0.0084, 0.5259, 0.4706], ["O", 0.5557, 0.8825, 0.801], ["Si", 0.4917, 0.9757, 0.8034], ["Si", 0.4169, 0.8487, 0.5771], ["O", 0.9974, 0.8263, 0.336], ["O", 0.762, 0.2205, 0.7288], ["Si", 0.6894, 0.1296, 0.8654], ["O", 0.1485, 0.5043, 0.273], ["O", 0.4296, 0.7501, 0.5415], ["O", 0.5985, 0.8273, 0.345], ["Ta", 0.0638, 0.0152, 0.5758], ["O", 0.1854, 0.3261, 0.3162], ["O", 0.2099, 0.4199, 0.5688], ["Si", 0.8609, 0.7368, 0.7928], ["O", 0.9528, 0.3691, 0.5413], ["O", 0.9586, 0.3042, 0.3542], ["O", 0.3729, 0.6752, 0.3097], ["O", 0.7972, 0.7337, 0.6448], ["Ta", 0.8323, 0.9884, 0.4688], ["O", 0.4999, 0.4109, 0.8062], ["Ta", 0.549, 0.6973, 0.5273], ["O", 0.4293, 0.7856, 0.7196], ["Si", 0.4366, 0.4581, 0.7665], ["O", 0.5307, 0.3406, 0.6418], ["O", 0.1033, 0.4592, 0.7389], ["Ta", 0.7718, 0.5716, 0.5283], ["O", 0.7591, 0.1045, 0.5948], ["O", 0.9361, 0.6867, 0.5485], ["Si", 0.6475, 0.447, 0.8102], ["Ta", 0.0964, 0.7623, 0.5831], ["O", 0.0185, 0.6853, 0.6454], ["O", 0.8942, 0.7618, 0.7367], ["Ta", 0.1439, 0.3453, 0.2551], ["O", 0.7154, 0.4281, 0.3732], ["O", 0.1913, 0.1793, 0.5733], ["O", 0.3482, 0.8738, 0.7892], ["O", 0.6937, 0.6598, 0.5196], ["O", 0.5115, 0.6118, 0.7744], ["O", 0.2894, 0.4194, 0.7725], ["Si", 0.9707, 0.6209, 0.4481], ["Ta", 0.0196, 0.6921, 0.3335], ["Si", 0.7463, 0.4414, 0.3176], ["O", 0.5555, 0.5701, 0.6462], ["O", 0.8624, 0.1088, 0.6772], ["O", 0.1107, 0.0654, 0.3056], ["Si", 0.5317, 0.8509, 0.6776], ["O", 0.1742, 0.7063, 0.3148], ["O", 0.4107, 0.3628, 0.2875], ["O", 0.7066, 0.5205, 0.6943], ["O", 0.5361, 0.4458, 0.4302], ["O", 0.7513, 0.9845, 0.4106], ["O", 0.1231, 0.4313, 0.8303], ["O", 0.4613, 0.4165, 0.7162], ["Ta", 0.4691, 0.6848, 0.8239], ["O", 0.6908, 0.8658, 0.4984], ["Ta", 0.8713, 0.656, 0.685], ["O", 0.9776, 0.7508, 0.8239], ["O", 0.7603, 0.0442, 0.865], ["Si", 0.5636, 0.4588, 0.6735], ["O", 0.9834, 0.9959, 0.51], ["O", 0.7563, 0.3191, 0.2996], ["O", 0.3339, 0.1691, 0.3495], ["O", 0.8524, 0.9409, 0.3381], ["Si", 0.6577, 0.7174, 0.6379], ["O", 0.9575, 0.254, 0.2556], ["O", 0.4575, 0.5287, 0.5556], ["O", 0.187, 0.5592, 0.6461], ["O", 0.9538, 0.4323, 0.6457], ["O", 0.3132, 0.4207, 0.4039], ["O", 0.545, 0.6024, 0.3138], ["O", 0.8393, 0.8533, 0.8096], ["Ta", 0.0771, 0.4467, 0.5957], ["O", 0.8219, 0.5697, 0.4599], ["Ta", 0.084, 0.9388, 0.4686], ["O", 0.8687, 0.151, 0.4835], ["O", 0.5369, 0.0327, 0.8568], ["O", 0.3775, 0.574, 0.8662], ["Ta", 0.0626, 0.5473, 0.691], ["O", 0.5137, 0.2149, 0.4283], ["Ta", 0.8508, 0.2366, 0.3066], ["O", 0.0651, 0.3526, 0.4421], ["O", 0.9869, 0.6162, 0.391], ["O", 0.9355, 0.932, 0.4299], ["Si", 0.6389, 0.1184, 0.58], ["Si", 0.5373, 0.4934, 0.2789], ["Si", 0.3094, 0.7583, 0.7507], ["O", 0.4339, 0.2893, 0.5587], ["O", 0.6747, 0.4145, 0.8635], ["O", 0.5725, 0.7834, 0.2538], ["O", 0.5844, 0.1753, 0.62], ["O", 0.6271, 0.7957, 0.6776], ["Si", 0.732, 0.9511, 0.3548], ["O", 0.5411, 0.5389, 0.2244], ["Ta", 0.7364, 0.9262, 0.8179], ["O", 0.289, 0.4672, 0.2171], ["O", 0.9274, 0.5607, 0.7215], ["Ta", 0.5883, 0.3107, 0.5805], ["O", 0.1161, 0.9078, 0.5346], ["O", 0.717, 0.2126, 0.9123], ["Ta", 0.3406, 0.0897, 0.408], ["O", 0.1793, 0.5196, 0.3638], ["O", 0.6511, 0.4654, 0.2868], ["Ta", 0.28, 0.1925, 0.2882], ["O", 0.6671, 0.2292, 0.5421], ["O", 0.7783, 0.3244, 0.4499], ["O", 0.2977, 0.6404, 0.7861], ["Si", 0.1982, 0.4792, 0.7811], ["O", 0.3399, 0.1057, 0.2519], ["O", 0.6325, 0.76, 0.5874], ["O", 0.6684, 0.3551, 0.7743], ["O", 0.7371, 0.5971, 0.7996], ["O", 0.1835, 0.7146, 0.7231], ["Ta", 0.6481, 0.3743, 0.4378], ["Ta", 0.0202, 0.0017, 0.3614], ["Si", 0.889, 0.1312, 0.6204], ["Ta", 0.9244, 0.3387, 0.4783], ["O", 0.0901, 0.6059, 0.5714], ["Si", 0.5211, 0.7205, 0.3055], ["O", 0.7456, 0.2235, 0.8209], ["Ta", 0.1435, 0.3546, 0.385], ["Si", 0.7546, 0.0884, 0.7134], ["O", 0.2558, 0.067, 0.4703], ["O", 0.3592, 0.9633, 0.3939], ["O", 0.74, 0.0699, 0.3243], ["O", 0.7732, 0.0225, 0.7618], ["O", 0.1943, 0.2297, 0.2359], ["O", 0.8843, 0.5607, 0.3025], ["Si", 0.4206, 0.466, 0.4456], ["O", 0.4746, 0.6064, 0.4673], ["O", 0.4528, 0.8274, 0.6303], ["O", 0.143, 0.9827, 0.399], ["O", 0.0497, 0.7713, 0.4585], ["O", 0.7264, 0.4811, 0.5873], ["O", 0.006, 0.2687, 0.6132], ["O", 0.5442, 0.098, 0.7699], ["Ta", 0.3242, 0.3616, 0.5514], ["Si", 0.6808, 0.2306, 0.7718], ["O", 0.6279, 0.7748, 0.8535], ["O", 0.5266, 0.9858, 0.5601], ["H", 0.5816, 0.7294, 0.2311], ["H", 0.2945, 0.5485, 0.2172], ["H", 0.4547, 0.5072, 0.2133], ["H", 0.3807, 0.0606, 0.2625], ["H", 0.1773, 0.4476, 0.8574], ["H", 0.0179, 0.7055, 0.8129], ["H", 0.7208, 0.2917, 0.9049], ["H", 0.6705, 0.4653, 0.8888]]}, "definitions": "The barrier for holes is the channel's valence edge less the insulator's, and that for electrons is the insulator's conduction edge less the channel's. By our own rule, the glass's valence edge passes over one filled level for every 20 anions, which in oxides usually puts it 0.2 to 0.7 eV under the highest, and with nitrogen can put it further. Its conduction edge passes over up to as many empty levels that are spread over fewer than ten atoms.", "run_times": ["r²SCAN and HSE06 on the channel in our DFT code, 2 runs (3 to 12 atoms): 17 to 235 s each on 16 vCPUs (AMD EPYC, Intel Xeon).", "melt, quench and vibrations of the glass with PET-MAD, 6 runs (104 atoms): 1,718 to 2,191 s each on 4 vCPUs (AMD EPYC).", "r²SCAN relaxation of the glass in our DFT code, 6 runs (104 atoms): 182 to 539 s each on 16 vCPUs (AMD EPYC, Intel Xeon).", "levels of the glass in our DFT code, once with HSE06 and twice with dielectric-dependent PBE0, 6 runs (104 atoms): 229 to 577 s each on 16 vCPUs (AMD EPYC, Intel Xeon).", "melt and quench of the film with PET-MAD, 16 runs (155 atoms): 921 to 2,681 s each on 4 vCPUs (AMD EPYC, Intel Xeon).", "relaxation of the sheet on the film with PET-MAD and D3, 16 runs (191 atoms): 321 to 770 s each on 4 vCPUs (AMD EPYC, Intel Xeon).", "r²SCAN+rVV10 relaxation of the stack in our DFT code, 16 runs (191 atoms): 99 to 500 s each on 16 vCPUs (AMD EPYC, Intel Xeon)."]}